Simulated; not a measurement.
{"title": "On β-ZrF₄(100) with one added ZrF₄ unit, one Zr atom takes 2 OiPr in exchange for the surface's halide", "sort": "ligand exchange", "process": "A model of a step in thermal atomic layer etching. Materials and reagents are varied systematically, so this pair needn't be a known or workable etch.", "surface": "β-ZrF₄(100) with one added ZrF₄ unit. The reacting atom is the added Zr. As prepared it has 6 F as neighbours, of which 2 F are terminal. But the starting surface here is a rebuilt form that a search found, 0.06 eV below the prepared one in r²SCAN+rVV10, in which the Zr atom has 6 F as neighbours.", "notation": "Each energy is that of its equation's right side less the left, so it's negative where energy is released. What isn't in square brackets is a gas. OiPr is isopropoxide.", "series": [{"series": "On fluorides and fluorinated surfaces, a metal atom takes 2 OiPr in exchange for the surface's halide", "what_changes": "the surface", "here": "β-ZrF₄(100) with one added ZrF₄ unit"}, {"series": "On β-ZrF₄(100) with one added ZrF₄ unit, one Zr atom takes 2 of an anionic ligand in exchange for the surface's halide", "what_changes": "the ligand", "here": "OiPr"}, {"series": "On β-ZrF₄(100) with one added ZrF₄ unit, one Zr atom takes one OiPr after another", "what_changes": "their number", "here": 2}], "method": {"slab": "The slab was cut from the crystal, at r²SCAN+rVV10's lattice, as a stoichiometric and nonpolar one whose ending the learned potential PET-MAD chose. Both its sides were relaxed in r²SCAN+rVV10 before its lowest atoms were held. One formula unit was then put on top, in the lowest place that the potential found, as a model of a rough surface. A search with that potential then led to a lower form of its top, which DFT confirmed and relaxed. For this record DFT relaxed all but the 54 held atoms of the slab's 165 (Zr₃₃F₁₃₂), in a periodic cell of 12.59 by 12.59 Å at 75° (1.54 nm²) that is 35 Å high.", "dft": "Plane-wave PAW DFT in our DFT code, with a cutoff of 570 eV (around which the plane waves fade out), the Γ point alone, Gaussian smearing of 0.02 eV and a dipole correction. Each gas is one molecule in a box, at the same cutoff. Structures were converged on r²SCAN+rVV10's own forces, to 0.03 eV/Å unless a doubt says otherwise, by our optimiser, in which a learned potential only chooses the next point. Each energy is then a single point with a search for lower electronic states, magnetic ones included. The values in HSE06-D3(BJ), rev-vdW-DF2, RPBE and ωB97M-V are such single points on r²SCAN+rVV10's structures, and not those methods' own minima or saddles. RPBE has no dispersion term, so can put a state that dispersion binds, as it does a large adsorbed molecule, far too high.", "search": "Each changed surface was searched with the potential PET-MAD-S 1.6, learned from r²SCAN without spin, with D3(BJ) added, in 144 to 480 relaxations from random starts, short hot dynamics, ligands placed anew and hops of anions. Only forms in which every ligand is whole and bonded to the reacting atom, and no other metal atom has moved by over 1.6 Å, were counted. Those counts include a deeper search, from new starts and with more moves of anions, for the surface with 2 OiPr on its Zr atom and 2 F fewer and the surface without its Zr atom and 4 F. The vacancy was also searched without the limit on moves, which gained 0.1 eV at most. More starts were then made from these states' forms and their relatives' (with other ligands, or more or fewer, on this slab or a like one), and most were first relaxed and ranked with a second learned potential. Such a start led DFT to the given form of [the starting surface], [the surface with 1 OiPr on its Zr atom and 1 F fewer] and [the surface with 2 OiPr on its Zr atom and 2 F fewer]. This record's counts and times leave out that ranking, and the starts that weren't kept. Molecules' shapes and spins were searched with the learned potential OrbMol-v2. DFT relaxed the lowest one or few of each, and its own lowest is given. A lower form may exist.", "crystal": "The bulk crystal is ZrF₄ in the space group C2/c, relaxed in r²SCAN+rVV10, with a 3×3×4 mesh of k-points."}, "known_errors": ["This sort missed our check against the temperatures at which chlorosilanes and TiCl₄ begin to etch fluoride powders, which tests only an order. Over 17 cases, the energy of an atom's whole removal from one flat face in r²SCAN+rVV10 put 28 of 38 like pairs (74%) in the measured order, where the mark was 75% and chance gives 50%. Those cases rest on seven slabs, and no other ligand or sort of surface was tested.", "A search with twice the effort and another seed led DFT to a form of one of the changed surfaces over 0.1 eV lower in 11 of 46 repeated cases (by up to 1.33 eV). Those repeats were made without any deeper search. On halides, slabs with 1.5 to 2.1 times the atoms changed 12 cases' energies by 0.076 eV on average (2.1% of their mean size), and by at most 0.22. VASP, on the same structures and where it found the same total moments, changed 26 cases' energies by 0.035 eV on average (1.3% of their mean size), and by at most 0.18. A finer k-mesh changed 24 cases' energies by 0.007 eV on average (0.2% of their mean size), and by at most 0.08.", "With two or more ligands on the atom, one search alone can miss a far lower form. ", "Molecules and crystals passed our check of the changes between like cases, against measured or tabulated enthalpies, which include the vibrations that these energies lack. r²SCAN+rVV10's mean errors, with their shares of the enthalpies' mean size, were 0.17 eV (5%) for 19 sublimations of halides, 0.10 eV (9%) for 13 gaseous dimers and adducts, 0.31 eV (33%) for 9 gas reactions that each exchange two to four F for Cl (half of it from InF₃ alone) and 0.33 eV (35%) for 4 reactions that form gaseous acetylacetonates. In the first two groups its values mostly lie above the enthalpies. On r²SCAN+rVV10's structures the four shares were 4, 8, 50 and 52% in HSE06-D3(BJ); 11, 10, 39 and 46% in rev-vdW-DF2; 43, 42, 41 and 53% in RPBE; 4, 5, 35 and 24% in ωB97M-V.", "Energies are electronic ones, extrapolated to no smearing, with no zero-point, thermal or entropy terms and no spin–orbit coupling. They hold for this slab and coverage, and the slab's size wasn't varied for this case.", "These are differences between minima. No barrier was calculated, nor any decomposition of the ligands, and each gas is the one written molecule, though some would condense or form larger ones."], "values": [{"quantity": "energy to take up the last ligand from its acid", "definition": "[the surface with 1 OiPr on its Zr atom and 1 F fewer] + iPrOH → [the surface with 2 OiPr on its Zr atom and 2 F fewer] + HF", "eV": {"r²SCAN+rVV10": 0.03, "HSE06-D3(BJ)": -0.14, "rev-vdW-DF2": -0.19, "RPBE": -0.2, "ωB97M-V": 0.04}, "agreement": "The 4 methods with dispersion disagree on the sign, and span 0.23 eV."}, {"quantity": "energy for the atom to leave with its ligands", "definition": "[the surface with 2 OiPr on its Zr atom and 2 F fewer] → [the surface without its Zr atom and 4 F] + ZrF₂(OiPr)₂", "eV": {"r²SCAN+rVV10": 2.96, "HSE06-D3(BJ)": 2.46, "rev-vdW-DF2": 2.17, "RPBE": -0.41, "ωB97M-V": 2.94}, "agreement": "The 4 methods with dispersion agree on the sign, and span 0.79 eV, or 27% of r²SCAN+rVV10's value. RPBE, without dispersion, has the opposite sign to r²SCAN+rVV10."}, {"quantity": "energy for the atom to leave as its plain halide", "definition": "[the starting surface] → [the surface without its Zr atom and 4 F] + ZrF₄", "eV": {"r²SCAN+rVV10": 2.1, "HSE06-D3(BJ)": 1.54, "rev-vdW-DF2": 1.21, "RPBE": -0.87, "ωB97M-V": 2.12}, "agreement": "The 4 methods with dispersion agree on the sign, and span 0.91 eV, or 43% of r²SCAN+rVV10's value. RPBE, without dispersion, has the opposite sign to r²SCAN+rVV10."}, {"quantity": "energy of the whole removal from this site", "definition": "[the starting surface] + 2 iPrOH → [the surface without its Zr atom and 4 F] + ZrF₂(OiPr)₂ + 2 HF", "eV": {"r²SCAN+rVV10": 2.88, "HSE06-D3(BJ)": 2.18, "rev-vdW-DF2": 1.93, "RPBE": 0.07, "ωB97M-V": 2.84}, "agreement": "The 4 methods with dispersion agree on the sign, and span 0.95 eV, or 33% of r²SCAN+rVV10's value. RPBE, without dispersion, has the same sign as r²SCAN+rVV10."}, {"quantity": "energy of the whole removal from the bulk crystal", "definition": "[one Zr atom's share of the bulk crystal] + 2 iPrOH → ZrF₂(OiPr)₂ + 2 HF", "eV": {"r²SCAN+rVV10": 3.37, "HSE06-D3(BJ)": 2.93, "rev-vdW-DF2": 2.61, "RPBE": 1.32, "ωB97M-V": 3.34}, "agreement": "The 4 methods with dispersion agree on the sign, and span 0.76 eV, or 23% of r²SCAN+rVV10's value. RPBE, without dispersion, has the same sign as r²SCAN+rVV10."}], "notes": ["HSE06-D3(BJ), rev-vdW-DF2 and above all RPBE put the prepared surface below the rebuilt one, which shifts their values wherever only one side is rebuilt.", "With 2 OiPr, the Zr atom has moved 2.9 Å from its place in the rebuilt surface."], "states": {"about": "All of these are r²SCAN+rVV10's, unless a key names another method. An atom's number is its place in the cell, and a bonded neighbour is any atom within about 1.3 times the sum of the covalent radii. A slab's gap and edges are those of the whole thin slab at its k-points, surface states and underside included, so they aren't the material's own. Where a molecule has no bound empty level, its LUMO is a state of its box. The dipole is the whole cell's, and is positive where its positive end is on top. Numbers differ from state to state. Positions are those of the reacting atom, its ligands and their bonded neighbours, or of the atoms around a vacancy, with the vacuum along +z.", "each": [{"state": "the starting surface", "formula": "Zr₃₃F₁₃₂", "other_starts_relaxed_by_dft_lie_higher_by_eV": [0.06], "bonded_neighbours_Å": {"Zr161": "F164 1.88, F146 2.00, F165 2.04, F162 2.07, F141 2.07, F163 2.08"}, "bonds_that_tie_it_to_the_surface_Å": {"Zr161": [2.0, 2.04, 2.07, 2.07, 2.08]}, "bader_charges_e": {"Zr161": 2.88}, "gap_eV": {"r²SCAN+rVV10": 5.35, "HSE06-D3(BJ)": 6.89}, "band_edges_from_the_vacuum_eV": {"r²SCAN+rVV10": {"highest_filled": -10.2, "lowest_empty": -4.84}, "HSE06-D3(BJ)": {"highest_filled": -11.37, "lowest_empty": -4.48}}, "dipole_e_Å": 0.36, "positions_Å": "F141 9.02 8.54 17.37; F146 10.94 7.50 18.76; Zr161 9.47 8.69 19.39; F162 7.69 9.72 19.18; F163 10.50 10.39 18.79; F164 9.75 8.88 21.24; F165 8.31 7.00 19.41"}, {"state": "the surface with 1 OiPr on its Zr atom and 1 F fewer", "formula": "Zr₃₃C₃H₇OF₁₃₁", "other_starts_relaxed_by_dft_lie_higher_by_eV": [0.1, 0.18, 0.23, 0.41], "bonded_neighbours_Å": {"Zr161": "F163 1.89, F146 2.00, F162 2.06, F141 2.08, F164 2.09, O165 2.10"}, "bonds_that_tie_it_to_the_surface_Å": {"Zr161": [2.0, 2.06, 2.08, 2.09]}, "ligands'_bonds_to_metal_atoms_Å": ["OiPr: O165–Zr23 2.17, O165–Zr161 2.10"], "rise_from_its_starting_place_Å": -0.03, "bader_charges_e": {"Zr161": 2.85, "O165": -1.2, "sum over the ligands": -0.56}, "gap_eV": {"r²SCAN+rVV10": 4.5, "HSE06-D3(BJ)": 5.72}, "dipole_e_Å": 0.73}, {"state": "the surface with 2 OiPr on its Zr atom and 2 F fewer", "formula": "Zr₃₃C₆H₁₄O₂F₁₃₀", "other_starts_relaxed_by_dft_lie_higher_by_eV": [0.16, 0.35, 0.37, 0.39], "bonded_neighbours_Å": {"Zr160": "F162 1.89, F161 1.90, F148 2.14, F126 2.28, O175 2.12, O164 2.12"}, "bonds_that_tie_it_to_the_surface_Å": {"Zr160": [2.14, 2.28]}, "ligands'_bonds_to_metal_atoms_Å": ["OiPr: O164–Zr26 2.08, O164–Zr160 2.12", "OiPr: O175–Zr23 2.08, O175–Zr160 2.12"], "rise_from_its_starting_place_Å": 0.43, "bader_charges_e": {"Zr160": 2.78, "O164": -1.2, "O175": -1.19, "sum over the ligands": -1.07}, "gap_eV": {"r²SCAN+rVV10": 4.32, "HSE06-D3(BJ)": 5.49}, "band_edges_from_the_vacuum_eV": {"r²SCAN+rVV10": {"highest_filled": -8.74, "lowest_empty": -4.43}, "HSE06-D3(BJ)": {"highest_filled": -9.58, "lowest_empty": -4.09}}, "dipole_e_Å": 0.72, "positions_Å": "Zr23 11.28 11.33 16.99; Zr26 12.37 7.15 17.02; F126 11.89 9.29 17.56; F148 14.05 10.17 18.93; Zr160 12.25 9.42 19.81; F161 12.89 9.71 21.57; F162 10.50 8.83 20.24; O164 12.71 7.50 19.04; C165 13.26 6.54 20.05; C166 12.24 6.33 21.14; C167 14.59 7.09 20.53; H168 13.41 5.61 19.50; H169 11.27 6.07 20.73; H170 12.13 7.22 21.77; H171 12.57 5.51 21.78; H172 14.44 7.96 21.18; H173 15.24 7.36 19.71; H174 15.10 6.33 21.12; O175 11.41 11.22 19.07; C176 10.91 12.29 20.01; C177 12.05 12.73 20.90; C178 9.71 11.76 20.75; H179 10.63 13.11 19.35; H180 12.93 12.99 20.33; H181 12.30 11.97 21.64; H182 11.73 13.62 21.44; H183 9.98 11.00 21.48; H184 8.96 11.34 20.07; H185 9.25 12.59 21.28"}, {"state": "iPrOH", "formula": "C₃H₈O", "bonded_neighbours_Å": {"H1": "O2 0.96"}, "bader_charges_e": {"H1": 0.55, "O2": -1.11}}, {"state": "HF", "formula": "HF", "bonded_neighbours_Å": {"H1": "F2 0.92"}, "bader_charges_e": {"H1": 0.72, "F2": -0.72}}, {"state": "the surface without its Zr atom and 4 F", "formula": "Zr₃₂F₁₂₈", "other_starts_relaxed_by_dft_lie_higher_by_eV": [0.28], "bonded_neighbours_Å": {"F141": "Zr21 1.88", "F160": "Zr23 1.87", "Zr21": "F141 1.88, F142 1.91, F114 2.12, F111 2.14, F127 2.17, F110 2.21, F128 2.25", "Zr30": "F147 1.87, F128 2.02, F117 2.04, F134 2.04, F139 2.05, F109 2.12", "Zr26": "F148 1.87, F118 2.07, F122 2.08, F120 2.08, F125 2.10, F126 2.15, F121 2.20", "Zr22": "8 F at 2.07 to 2.14"}, "gap_eV": {"r²SCAN+rVV10": 5.56, "HSE06-D3(BJ)": 7.06}, "dipole_e_Å": 0.02, "positions_Å": "Zr21 5.99 9.62 17.95; Zr22 8.85 8.41 15.14; Zr26 12.36 7.21 17.04; Zr30 7.30 5.73 17.91; F141 6.92 10.15 19.50; F160 11.33 11.30 18.92"}, {"state": "ZrF₂(OiPr)₂", "formula": "ZrC₆H₁₄O₂F₂", "bonded_neighbours_Å": {"Zr1": "O4 1.91, O15 1.91, F2 1.92, F3 1.92"}, "bader_charges_e": {"Zr1": 2.67, "F2": -0.72, "F3": -0.72, "O4": -1.24, "O15": -1.24}, "homo_lumo_gap_eV": {"r²SCAN+rVV10": 6.48, "HSE06-D3(BJ)": 7.17}, "positions_Å": "Zr1 8.65 8.08 7.57; F2 8.07 6.43 6.78; F3 8.16 9.57 6.45; O4 7.83 8.29 9.28; C5 7.44 8.47 10.63; C6 7.64 9.92 11.02; C7 8.23 7.52 11.52; H8 6.37 8.22 10.69; H9 7.09 10.58 10.34; H10 8.70 10.18 10.97; H11 7.29 10.10 12.04; H12 9.29 7.76 11.46; H13 8.08 6.49 11.20; H14 7.90 7.61 12.55; O15 10.56 8.05 7.74; C16 11.92 8.10 8.11; C17 12.04 8.02 9.62; C18 12.55 9.36 7.55; H19 12.41 7.22 7.67; H20 11.57 7.11 10.00; H21 11.55 8.88 10.08; H22 13.09 8.01 9.93; H23 12.08 10.24 7.98; H24 12.42 9.40 6.46; H25 13.62 9.39 7.77"}, {"state": "ZrF₄", "formula": "ZrF₄", "bonded_neighbours_Å": {"Zr1": "F5 1.90, F3 1.90, F2 1.90, F4 1.90"}, "bader_charges_e": {"Zr1": 2.75, "F5": -0.69}}]}, "run_times": ["r²SCAN+rVV10 relaxation in our DFT code, with the learned potential PET-MAD choosing the steps, 16 runs (160 to 185 atoms): 61 to 258 s each on 16 vCPUs (AMD EPYC, AMD EPYC 9755, Intel Xeon).", "r²SCAN+rVV10 single point in our DFT code, with a search for lower electronic states, 16 runs (160 to 185 atoms): 142 to 640 s each on 16 vCPUs (AMD EPYC, AMD EPYC 9755, Intel Xeon, Intel Xeon 6975P-C).", "search for low forms with the learned potential PET-MAD and D3(BJ), 7 runs (160 to 185 atoms): 2,349 to 5,414 s each on 16 vCPUs (AMD EPYC, Intel Xeon).", "search for low forms with the learned potential PET-MAD and D3(BJ) (165 atoms): 3,458 s on 32 vCPUs (AMD EPYC).", "rev-vdW-DF2 single point in our DFT code, with a search for lower electronic states, 5 runs (160 to 185 atoms): 96 to 194 s each on 16 vCPUs (AMD EPYC, AMD EPYC 9755).", "RPBE single point in our DFT code, with a search for lower electronic states, 5 runs (160 to 185 atoms): 77 to 220 s each on 16 vCPUs (AMD EPYC, AMD EPYC 9755).", "HSE06-D3(BJ) single point in our DFT code, with a search for lower electronic states, 3 runs (165 to 185 atoms): 23 to 33 s each on one H100.", "ωB97M-V single point in our DFT code, with a search for lower electronic states, 3 runs (165 to 185 atoms): 79 to 89 s each on one H100.", "search for a molecule's low forms with the learned potential OrbMol-v2, 4 runs (2 to 25 atoms): 13 to 81 s each on 8 vCPUs (AMD EPYC, Intel Xeon).", "r²SCAN+rVV10 relaxation of a molecule in our DFT code, with the learned potential OrbMol-v2 choosing the steps, 4 runs (2 to 25 atoms): 12 to 63 s each on 16 vCPUs (AMD EPYC).", "r²SCAN+rVV10 single point of a molecule in our DFT code, with a search for lower electronic states, 3 runs (2 to 12 atoms): 32 to 44 s each on 8 vCPUs (AMD EPYC).", "rev-vdW-DF2 single point of a molecule in our DFT code, with a search for lower electronic states, 3 runs (2 to 12 atoms): 18 to 24 s each on 8 vCPUs (AMD EPYC).", "RPBE single point of a molecule in our DFT code, with a search for lower electronic states, 3 runs (2 to 12 atoms): 9 to 14 s each on 8 vCPUs (AMD EPYC).", "HSE06-D3(BJ) single point of a molecule in our DFT code, with a search for lower electronic states, 2 runs (2 to 12 atoms): 19 to 32 s each on 8 vCPUs (AMD EPYC).", "a run of our DFT code that needed more memory (12 atoms): 41 s on 8 vCPUs (AMD EPYC).", "ωB97M-V single point of a molecule in our DFT code, with a search for lower electronic states, 2 runs (5 to 12 atoms): 14 to 16 s each on one H200.", "ωB97M-V single point of a molecule in our DFT code, with a search for lower electronic states (2 atoms): 66 s on 8 vCPUs (AMD EPYC).", "HSE06-D3(BJ) single point in our DFT code, with a search for lower electronic states, 2 runs (160 atoms): 21 to 22 s each on one H200.", "ωB97M-V single point in our DFT code, with a search for lower electronic states, 2 runs (160 atoms): 59 to 61 s each on one H200.", "r²SCAN+rVV10 single point of a molecule in our DFT code, with a search for lower electronic states (25 atoms): 55 s on 16 vCPUs (AMD EPYC).", "rev-vdW-DF2 single point of a molecule in our DFT code, with a search for lower electronic states (25 atoms): 47 s on 16 vCPUs (Intel Xeon).", "RPBE single point of a molecule in our DFT code, with a search for lower electronic states (25 atoms): 33 s on 16 vCPUs (AMD EPYC).", "HSE06-D3(BJ) single point of a molecule in our DFT code, with a search for lower electronic states (25 atoms): 91 s on 16 vCPUs (AMD EPYC).", "ωB97M-V single point of a molecule in our DFT code, with a search for lower electronic states (25 atoms): 281 s on 16 vCPUs (Intel Xeon).", "HSE06-D3(BJ) single point of a molecule in our DFT code, with a search for lower electronic states (5 atoms): 12 s on one H200.", "r²SCAN+rVV10 single point of the bulk crystal in our DFT code, with a search for lower electronic states (30 atoms): 18 s on 16 vCPUs (AMD EPYC).", "rev-vdW-DF2 single point of the bulk crystal in our DFT code, with a search for lower electronic states (30 atoms): 11 s on 16 vCPUs (AMD EPYC).", "RPBE single point of the bulk crystal in our DFT code, with a search for lower electronic states (30 atoms): 10 s on 16 vCPUs (AMD EPYC).", "HSE06-D3(BJ) single point of the bulk crystal in our DFT code, with a search for lower electronic states (30 atoms): 23 s on one H200.", "ωB97M-V single point of the bulk crystal in our DFT code, with a search for lower electronic states (30 atoms): 36 s on one H200."]}